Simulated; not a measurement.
{"series": "P on Sn's site in different crystals", "what_changes": "the host, in order of its band gap", "about": "These values are gathered from the members' own records, and the series may have further members that aren't given here. A pair of members is compared in the methods that have both. The methods disagree on it if two put it in opposite orders, each by more than any stated margin, and it's otherwise too close to tell if one is within that margin. Signs are counted likewise. A percentage is null where the mean size is within the margin. Agreement between methods doesn't show that they're right.", "quantities": [{"quantity": "the donor level, at which it stops being positive, in eV below the conduction-band bottom", "methods_and_checks": ["Each member is one guest atom in a supercell at one k-point, corrected for the cell's size, and usually by a larger cell in r²SCAN, which in narrow gaps has four. With VASP its structures were searched for in PBEsol and relaxed in r²SCAN, with rVV10 where that is named. The hybrids HSE06 and DD-RSH-CAM, in our DFT code, start mainly from those and from each other's, and r²SCAN's levels are set against HSE06's band edges, so the three aren't independent. Spin–orbit coupling is left out. Where an element has several sites, members may be on different ones. A value that isn't settled is left out, and the members' own records have further doubts. On 104 measured levels r²SCAN was 14% of the gap off on average, which passed our mark. It missed on 3d metals on a site and in Ge. On 105 measured levels HSE06 was 13% of the gap off on average, which passed our mark. It missed on 3d metals on a site, on interstitials and in Ge. On 98 measured levels DD-RSH-CAM was 16% of the gap off on average, which passed our mark. It missed on 3d metals on a site, on interstitials, in Ge, on single acceptors, on interstitial hydrogen and on 3d metals. The tests of the method as it's run here weren't blind: the calculation, and our rules for which values count, were refined after results on those cases had been seen, though nothing was fitted to them. In earlier blind tests against measurement, all three passed our mark on hydrogen and missed it on single donors, and r²SCAN passed it on 3d metals and missed it on single acceptors. A level in the gap is never negative, so the tally of signs says nothing here."], "members": [{"member": "SnO (P4/nmm)", "note": "A hydrogen-like model gives it in each method.", "r²SCAN+rVV10": 0.01, "HSE06": 0.01, "DD-RSH-CAM": 0.01}, {"member": "SnO2 (P4_2/mnm)", "note": "A hydrogen-like model gives it in each method.", "r²SCAN": 0.02, "HSE06": 0.03, "DD-RSH-CAM": 0.03}, {"member": "Zn2SnO4 (P4_122)", "note": "A hydrogen-like model gives it in each method.", "r²SCAN": 0.03, "HSE06": 0.03, "DD-RSH-CAM": 0.03}], "agreement": {"margin": 0.05, "all methods": {"on_each_member's_sign": {"agree": 0, "disagree": 0, "too_close_to_tell": 3}, "on_each_pair's_order": {"agree": 0, "disagree": 0, "too_close_to_tell": 3}}, "DD-RSH-CAM against HSE06": {"on_each_member's_sign": {"agree": 0, "disagree": 0, "too_close_to_tell": 3}, "on_each_pair's_order": {"agree": 0, "disagree": 0, "too_close_to_tell": 3}, "mean_difference": 0.0, "mean_absolute_difference_as_percent_of_the_mean_size": null, "mean_absolute_difference_in_changes_between_members_as_percent_of_their_mean_size": null}, "r²SCAN against HSE06": {"on_each_member's_sign": {"agree": 0, "disagree": 0, "too_close_to_tell": 2}, "on_each_pair's_order": {"agree": 0, "disagree": 0, "too_close_to_tell": 1}, "mean_difference": -0.005, "mean_absolute_difference_as_percent_of_the_mean_size": null, "mean_absolute_difference_in_changes_between_members_as_percent_of_their_mean_size": null}}}, {"quantity": "formation energy from the elements at 0 K, with the Fermi level in mid-gap, in eV", "methods_and_checks": ["The guest comes from its element at 0 K, and any atom that it replaces returns to its own, so no compound limits their chemical potentials. The Fermi level is in the middle of HSE06's gap, and each method has its own lowest charge there. The elements have r²SCAN's structures and magnetic orders in each method, but for weak moments and moves worth under 0.05 eV, and any change that r²SCAN found in a larger supercell is added in each. Unless it's noted otherwise, the r²SCAN and rev-vdW-DF2 values are VASP's, shifted by our DFT code's difference from it on single points in r²SCAN. The HSE06 value comes from the same code and supercells as its levels, with no dispersion forces. The rev-vdW-DF2 value comes from single points in VASP on r²SCAN's structures and spins, at each charge within 0.5 eV of the lowest in r²SCAN. HSE06's and rev-vdW-DF2's formation energies haven't been checked against measurements."], "members": [{"member": "SnO (P4/nmm)", "r²SCAN+rVV10": 0.94, "HSE06": 0.48, "rev-vdW-DF2": 0.92}, {"member": "SnO2 (P4_2/mnm)", "r²SCAN": 0.27, "HSE06": 0.12, "rev-vdW-DF2": -0.36}, {"member": "Zn2SnO4 (P4_122)", "r²SCAN": -0.85, "HSE06": -1.27, "rev-vdW-DF2": -1.2}], "agreement": {"margin": 0.1, "all methods": {"on_each_member's_sign": {"agree": 2, "disagree": 1}, "on_each_pair's_order": {"agree": 3, "disagree": 0}}, "rev-vdW-DF2 against HSE06": {"on_each_member's_sign": {"agree": 2, "disagree": 1}, "on_each_pair's_order": {"agree": 3, "disagree": 0}, "mean_difference": 0.01, "mean_absolute_difference_as_percent_of_the_mean_size": 52.9, "mean_absolute_difference_in_changes_between_members_as_percent_of_their_mean_size": 52.6}, "r²SCAN against HSE06": {"on_each_member's_sign": {"agree": 2, "disagree": 0}, "on_each_pair's_order": {"agree": 1, "disagree": 0}, "mean_difference": 0.285, "mean_absolute_difference_as_percent_of_the_mean_size": 41.0, "mean_absolute_difference_in_changes_between_members_as_percent_of_their_mean_size": 19.4}}}]}